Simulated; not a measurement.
{"formula": "Sr2Pt3Zn4Al", "space_group": "P-4m2", "property": "electric field gradients and quadrupole couplings", "method": {"name": "r²SCAN", "program": "dft", "known_error": "In our tests on 74 crystals, 83 quadrupole couplings of various elements lay typically 10% from the measured ones, and within 25% four times in five, though small ones can be far off."}, "notes": ["Spin–orbit coupling is left out, which can move the gradients at and beside Pt. In our tests it moved some heavy elements' by next to nothing, and Bi's in Bi₂Se₃ by over half."], "caution": "Some of these results are doubtful; see the notes after them.", "structure": {"cell": {"a": 4.15, "c": 11.343}, "sites": [["Sr", "2g", 0, 0.5, 0.2567], ["Pt", "1a", 0, 0, 0], ["Pt", "2g", 0, 0.5, 0.6342], ["Zn", "1c", 0.5, 0.5, 0.5], ["Zn", "1d", 0, 0, 0.5], ["Zn", "2g", 0, 0.5, 0.861], ["Al", "1b", 0.5, 0.5, 0]], "relaxed_in": "r²SCAN", "starting_structure": "a calculated one from the Alexandria database"}, "values": {"sites": null}, "ground_state": {"method": "r²SCAN", "program": "dft", "energy_above_hull_meV_per_atom": 84, "magnetic_order": "none"}, "notes_on_the_results": {"notes": ["The gradients are for atoms at rest. Vzz is the tensor's principal value of largest size, in 10²¹ V/m², and η its asymmetry. A site's number counts its element's sites in the structure's order. None is given as a value, since a gradient at Pt didn't settle.", "The gradient at Pt1 didn't settle, since its Vzz of about −2.00 changes by 1.28 on a coarser mesh of k-points.", "At Pt2, Vzz = −22.6 along c (towards a neighbouring Zn) and η = 0.14.", "By Löwdin's projections, Pt2's d orbitals hold 9.33 electrons, and dxy + dx²−y² − (dxz + dyz)/2 − dz² is +0.02, with z along the axis of Vzz. These counts move charge from anions to cations, so they compare only between sites with like neighbours, and to about 0.03 electron. A positive imbalance makes Vzz more positive, but uneven p orbitals, which aren't counted, often outweigh it.", "Vzz at other sites: Sr +2.92, Zn1 +0.81, Zn2 +0.22, Zn3 −4.97, Al −1.01.", "At another element's site that isn't called unsure, a coarser mesh of k-points may change the gradient by up to a quarter, or by 0.04 × 10²¹ V/m² where it is small."]}, "run_times": {"this_property": ["r²SCAN single point with electric field gradients (10 atoms, 1,960 k-points, 800 eV cutoff): 2.2 min on 16 vCPUs (Intel Xeon).", "r²SCAN single point with electric field gradients (10 atoms, 968 k-points, 800 eV cutoff): 2.5 min on 4 vCPUs (Intel Xeon).", "r²SCAN single point (10 atoms, 432 k-points): 61 s on 4 vCPUs (Intel Xeon).", "Together these used 49 vCPU-minutes."]}}